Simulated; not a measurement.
{"formula": "Ba2Au6GeSb", "space_group": "C2/m", "property": "orbital make-up of the electronic states", "method": {"name": "r²SCAN, with Löwdin's projections of the states", "program": "our DFT code", "known_error": "In our tests on 61 crystals, our DFT code and VASP agreed within 0.05 eV on a centre and 1 point on a share nine times in ten, but another choice of orbitals often changes a share by 10 to 60% of itself, and typically moves a centre by 0.1 eV, or by 0.3 for an early metal's d and 0.7 for a metal's p."}, "notes": ["Our DFT code projects the states on free atoms' orbitals, made orthogonal by Löwdin's method, and our own script averages over energy, so counts and shares are approximate.", "A shell's centre is the mean energy of the middle 80% of its filled states, over all its element's atoms, and its marks are the means around their 10% and 90% points. Its count includes its share of the bonds, so a formally empty shell has one too.", "Energies are from the Fermi level, and states are counted down to −12 eV, or −17 for Ba 5p, Ge 4s, Ge 4p, Sb 5s and Sb 5p. A shell may have gaps between its marks, so its centre is a mean and needn't be a level. Weight in a distant band can pull a mark far out, and the centre too.", "Densities of states are of both spins, and are converged to about 5%, except beside narrow peaks and in dips. Those at the Fermi level are averaged over about 0.1 eV, so beside a steep edge they take in its tail.", "The rest of the states lies in shells that aren't named, such as most elements' outer s, or in no orbital, as between the atoms. Most metals' empty p shells aren't projected on, so their neighbours' counts and shares take in part of that weight.", "The empty d shell of Ba is projected on for the shares, and not for the counts.", "The d shell of Ba is wide enough to take in part of the neighbours' states, so its weight at the Fermi level can be too high.", "These states are calculated without spin–orbit coupling, which would split Au 5d, Ba 5p and Sb 5p."], "values": {"filled_shells": {"Ba 5p": {"electrons_per_atom": 6.0, "centre_eV": -13.96, "lower_mark_eV": -14.0, "upper_mark_eV": -13.7}, "Au 5d": {"electrons_per_atom": 9.7, "centre_eV": -4.59, "lower_mark_eV": -5.9, "upper_mark_eV": -3.3}, "Ge 4s": {"electrons_per_atom": 1.7, "centre_eV": -8.74, "lower_mark_eV": -10.5, "upper_mark_eV": -1.8}, "Ge 4p": {"electrons_per_atom": 3.3, "centre_eV": -3.53, "lower_mark_eV": -7.0, "upper_mark_eV": -0.6}, "Sb 5s": {"electrons_per_atom": 1.8, "centre_eV": -9.62, "lower_mark_eV": -10.9, "upper_mark_eV": -2.7}, "Sb 5p": {"electrons_per_atom": 3.9, "centre_eV": -3.46, "lower_mark_eV": -6.8, "upper_mark_eV": -0.8}}, "states_at_the_fermi_level_per_eV_per_atom": 0.35, "mean_states_per_eV_per_atom_in_ranges_from_the_fermi_level": {"−1.5 to 0 eV": 0.37, "−0.3 to 0 eV": 0.34, "0 to 0.3 eV": 0.38, "0 to 1.5 eV": 0.41}, "shares_at_the_fermi_level_percent": {"Ba 5d": 26, "Sb 5p": 14, "Au 5d": 14, "Ge 4p": 11, "Ge 4s": 3, "Sb 5s": 1, "the rest": 31}, "states_at_the_fermi_level_per_eV_per_atom_of_its_element": {"Ba 5d": 0.46, "Au 5d": 0.081, "Ge 4s": 0.09, "Ge 4p": 0.37, "Sb 5s": 0.041, "Sb 5p": 0.49}}, "structure": {"cell": {"a": 13.238, "b": 5.72, "c": 9.145, "beta": 131.89}, "sites": [["Ba", "4i", 0.2443, 0, 0.7068], ["Au", "4i", 0.2475, 0, 0.1019], ["Au", "8j", 0.0056, 0.2509, 0.7713], ["Ge", "2a", 0, 0, 0], ["Sb", "2d", 0, 0.5, 0.5]], "relaxed_in": "r²SCAN", "starting_structure": "a calculated one from the Alexandria database"}, "ground_state": {"method": "r²SCAN", "program": "our DFT code", "energy_above_hull_meV_per_atom": 122, "magnetic_order": "none"}, "notes_on_the_results": {"notes": ["Within 1.5 eV of the Fermi level the density of states, per eV and atom and averaged over about 0.1 eV, is highest (0.51) at −1.35 eV. Within 1.5 eV of the Fermi level it is lowest (0.30) at the upper end of that range."]}, "run_times": {"this_property": ["Our DFT code, r²SCAN single point with density of states, 2 runs (10 atoms, 7×7×7 k-mesh, 13×13×13 k-mesh for the density of states): 1.8 to 2.5 min each on 16 vCPUs (Intel Xeon).", "Of these, the runs added for the analysis of the shells (methods run: r²SCAN) used 29 vCPU-minutes.", "Of these, the runs added for the analysis of the Fermi level (methods run: r²SCAN) used 40 vCPU-minutes.", "A calculation may also rest on runs that weren't added for it."]}}